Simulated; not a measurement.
{"formula": "Sc2ZrCu9", "space_group": "R-3m", "property": "relaxed structure and formation energy", "method": {"name": "r²SCAN", "program": "dft", "known_error": "On alloys and other crystals with few anions or none in our tests, it missed measured formation enthalpies by 0.05 eV per atom and volumes by 1.5% on average. Its competing phases and elements may have used any of our builds. Put on one zero, their energies agreed within 0.13 meV per atom in nine of ten, but about one magnetic run in fifty ended in another state."}, "notes": ["A learned potential took the relaxation's first steps, and DFT finished it. No distortion of lower symmetry was looked for, except any that an order of spins or orbitals brings, so the crystal may be unstable against one.", "The hull is built from a list of measured and predicted phases of these elements, in the same method. Most of those were relaxed by a learned potential and then loosely by DFT, which in a few left the potential's cell as it was.", "In our tests the cohesive energies of 22 transition metals missed by 0.4 eV per atom on average, and a compound carries its elements' errors in proportion.", "The states at the Fermi level are averaged over about 0.1 eV.", "A label such as Cu1 counts that element's sites, in the structure's order.", "The formation energy is relative to hcp Sc (ferromagnetic in r²SCAN, unlike the real metal; the moments lower that metal by about 40 meV per Sc atom), ω-Zr (lower in r²SCAN than its usual form) and fcc Cu.", "Our list of phases has no other structure of this formula, so none was compared."], "values": {"formation_energy_eV_per_atom": -0.16, "energy_above_hull_meV_per_atom": 50, "cohesive_energy_eV_per_atom": 4.23, "band_gap_eV": 0.0, "states_at_fermi_level_per_eV_per_atom": 0.79, "unenhanced_sommerfeld_coefficient_mJ_per_K2_per_mol_of_atoms": 1.86, "density_g_per_cm3": 7.38, "volume_Å3_per_atom": 14.11, "magnetic_order": "none", "dimensions_of_bonding": 3, "is_polar": false, "nearest_neighbours_Å": {"Cu–Cu": 2.44, "Sc–Cu": 2.83, "Zr–Cu": 2.84}, "neighbours": {"Sc": "12 Cu (6 at 2.83, 3 at 2.91 and 3 at 3.00 Å), 3 Sc at 3.10 Å and 1 Zr at 3.42 Å", "Zr": "18 Cu (6 at 2.84 and 12 at 3.18 Å) and 2 Sc at 3.42 Å", "Cu1": "6 Cu at 2.47 Å and 6 Sc at 2.91 Å [icosahedron]", "Cu2": "9 Cu (3 at 2.46, 3 at 2.48 and 3 at 2.84 Å) and 3 Zr at 2.84 Å", "Cu3": "7 Cu at 2.44 to 2.48 Å, 3 Sc (2 at 2.83 and 1 at 3.00 Å) and 2 Zr at 3.18 Å [icosahedron]"}, "lowest_mixture_of_other_formulas": [{"formula": "Sc2Cu7", "space_group": "C2/m", "share_of_atoms": 0.583, "formation_energy_eV_per_atom": -0.219, "structure_is_from": "our own calculations"}, {"formula": "Zr3Cu8", "space_group": "Pnma", "share_of_atoms": 0.306, "formation_energy_eV_per_atom": -0.181, "structure_is_from": "the Materials Project"}, {"formula": "ScCu2", "space_group": "I4/mmm", "share_of_atoms": 0.111, "formation_energy_eV_per_atom": -0.245, "structure_is_from": "the Materials Project"}], "energy_above_that_mixture_meV_per_atom": 50}, "structure": {"cell": {"a": 4.916, "c": 24.275}, "sites": [["Sc", "6c", 0, 0, 0.1408], ["Zr", "3a", 0, 0, 0], ["Cu", "3b", 0, 0, 0.5], ["Cu", "6c", 0, 0, 0.333], ["Cu", "18h", 0.1657, 0.8343, 0.2499]], "relaxed_in": "r²SCAN", "before_relaxation": {"source": "a calculated one from the Alexandria database", "space_group": "R-3m", "cell": {"a": 4.989, "c": 24.335}, "sites": [["Sc", "6c", 0, 0, 0.1405], ["Zr", "3a", 0, 0, 0], ["Cu", "3b", 0, 0, 0.5], ["Cu", "6c", 0, 0, 0.3332], ["Cu", "18h", 0.1653, 0.8347, 0.2497]]}}, "notes_on_the_results": {"notes": ["No lower state came from starting with parallel or opposed spins."]}, "run_times": {"relaxation_and_ground_state": ["The learned potential PET-MAD, first guess at the structure, which DFT may not use (12 atoms): 12 s on 4 vCPUs (AMD EPYC).", "r²SCAN single point, 9 runs (12 atoms): from 12 s (196 k-points, light settings) to 47 s (196 k-points, spin-polarised, light settings) on 4 vCPUs (Intel Xeon), summing to 4.3 min.", "r²SCAN single point, 6 runs (24 atoms, spin-polarised, light settings): from 10 s (98 k-points) to 54 s (128 k-points) on 16 vCPUs, summing to 3.1 min.", "r²SCAN relaxation (12 atoms, 256 k-points, 5 steps): 10 s on 16 vCPUs (Intel Xeon).", "r²SCAN single point with band energies (12 atoms, 256 k-points, bands at 150 k-points): 16 s on 16 vCPUs (Intel Xeon).", "Together these used 76 vCPU-minutes."]}}